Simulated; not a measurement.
{"formula": "CuMnAsS4", "space_group": "Imma", "property": "band gap", "method": {"name": "HSE06, without phonons or spin–orbit coupling", "program": "dft", "known_error": "In our tests HSE06 left no gap in two magnets that are measured to have one of about 1 eV or more."}, "notes": ["The calculation keeps the crystal's symmetry, so it could miss a gap that needs orbitals or charges to order, or atoms to pair.", "The remaining notes are on the crystal's structure and ground state.", "Without a U, r²SCAN can turn an insulating sulfide or selenide with moments into a metal, as r²SCAN did GaV₄S₈ in our tests, though most such metals had no gap in HSE06 either.", "r²SCAN can give a metal moments that are too large, or that the real one lacks, and can choose the wrong order."], "structure": {"cell": {"a": 7.084, "b": 7.119, "c": 10.049}, "sites": [["Cu", "4e", 0, 0.25, 0.6216], ["Mn", "4a", 0, 0, 0], ["As", "4c", 0.25, 0.25, 0.25], ["S", "8h", 0, -0.0005, 0.7629], ["S", "8i", 0.2336, 0.25, 0.0022]], "relaxed_in": "r²SCAN", "starting_structure": "a calculated one from the Alexandria database"}, "values": {"band_gap_eV": 0.0}, "ground_state": {"method": "r²SCAN", "program": "dft", "energy_above_hull_meV_per_atom": 58, "band_gap_eV": 0.0, "magnetic_order": "ferromagnetic"}, "notes_on_the_results": {"notes": ["It isn't counted as a half-metal in HSE06: the minority spin has a gap of 1.73 eV, but the Fermi level lies at or beyond its lower edge."]}, "run_times": {"this_property": ["HSE06 single point with band energies, 2 runs (14 atoms, 4×4×4 k-mesh, bands at 10 k-points, spin-polarised): 7.8 to 7.9 min each on 16 vCPUs (AMD EPYC).", "PBEsol+U single point, 6 runs (14 atoms, 2×2×2 k-mesh, spin-polarised): 8 to 12 s each on 4 vCPUs (AMD EPYC), summing to 66 s.", "PBEsol+U search for the lowest filling of the orbitals (14 atoms, 2×2×2 k-mesh, spin-polarised, light settings): 7 s on 4 vCPUs (AMD EPYC).", "Together these used 4.3 vCPU-hours."]}}